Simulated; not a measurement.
{"formula": "Zr3Ni", "space_group": "Cmcm", "property": "relaxed structure and formation energy", "method": {"name": "r²SCAN", "program": "dft", "known_error": "On alloys and other crystals with few anions or none in our tests, it missed measured formation enthalpies by 0.05 eV per atom and volumes by 1.5% on average. Its competing phases and elements may have used any of our builds. Put on one zero, their energies agreed within 0.13 meV per atom in nine of ten, but about one magnetic run in fifty ended in another state."}, "notes": ["A learned potential took the relaxation's first steps, and DFT finished it. No distortion of lower symmetry was looked for, except any that an order of spins or orbitals brings, so the crystal may be unstable against one.", "The hull is built from a list of measured and predicted phases of these elements, in the same method. Most of those were relaxed by a learned potential and then loosely by DFT, which in a few left the potential's cell as it was.", "In our tests the cohesive energies of 22 transition metals missed by 0.4 eV per atom on average, and a compound carries its elements' errors in proportion.", "The states at the Fermi level are averaged over about 0.1 eV.", "A label such as Zr1 counts that element's sites, in the structure's order.", "The formation energy is relative to ω-Zr (lower in r²SCAN than its usual form) and ferromagnetic fcc Ni."], "structure": {"cell": {"a": 3.238, "b": 10.725, "c": 9.172}, "sites": [["Zr", "4c", 0, 0.0816, 0.25], ["Zr", "8f", 0, 0.3666, 0.0522], ["Ni", "4c", 0, 0.7762, 0.25]], "relaxed_in": "r²SCAN", "before_relaxation": {"source": "a calculated one from the Alexandria database", "space_group": "Cmcm", "cell": {"a": 3.25, "b": 10.768, "c": 9.186}, "sites": [["Zr", "4c", 0, 0.0793, 0.25], ["Zr", "8f", 0, 0.3666, 0.05], ["Ni", "4c", 0, 0.7758, 0.25]]}}, "values": {"formation_energy_eV_per_atom": -0.224, "energy_above_hull_meV_per_atom": 5, "cohesive_energy_eV_per_atom": 5.65, "band_gap_eV": 0.0, "states_at_fermi_level_per_eV_per_atom": 1.11, "unenhanced_sommerfeld_coefficient_mJ_per_K2_per_mol_of_atoms": 2.62, "density_g_per_cm3": 6.93, "volume_Å3_per_atom": 19.91, "magnetic_order": "none", "dimensions_of_bonding": 3, "is_polar": false, "nearest_neighbours_Å": {"Zr–Ni": 2.62}, "neighbours": {"Zr1": "3 Ni (2 at 2.64 and 1 at 3.28 Å, the nearest two 76° apart) and 12 Zr at 3.24 to 3.55 Å", "Zr2": "3 Ni (2 at 2.62 and 1 at 3.17 Å, the nearest two 76° apart) and 11 Zr at 3.02 to 3.63 Å", "Ni": "9 Zr (6 at 2.62 to 2.64 and 3 at 3.17 to 3.28 Å) and 2 Ni at 3.24 Å"}, "lowest_mixture_of_other_formulas": [{"formula": "Zr2Ni", "space_group": "I4/mcm", "share_of_atoms": 0.75, "formation_energy_eV_per_atom": -0.305, "structure_is_from": "the Materials Project"}, {"formula": "Zr", "share_of_atoms": 0.25}], "energy_above_that_mixture_meV_per_atom": 5}, "notes_on_the_results": {"notes": ["Learned potentials relaxed some other structures of this formula and put them higher, and DFT didn't calculate them. The nearest is in space group P6_3/mmc, and is estimated to lie about 280 meV per atom higher.", "The relaxed crystal is itself among the listed phases, one built by analogy with a form of Zr₃Fe.", "No lower state came from starting with parallel or opposed spins."]}, "run_times": {"relaxation_and_ground_state": ["The learned potential PET-OMat, first guess at the structure, which DFT may not use (8 atoms): 9 s on 4 vCPUs (AMD EPYC).", "r²SCAN single point, 14 runs (8 atoms): from 8 s (192 k-points, light settings) to 34 s (192 k-points, spin-polarised, light settings) on 4 vCPUs (AMD EPYC), summing to 4.8 min.", "r²SCAN single point, 4 runs (16 atoms, 96 k-points, spin-polarised, light settings): 15 to 21 s each on 16 vCPUs (AMD EPYC), summing to 67 s.", "r²SCAN relaxation (8 atoms, 288 k-points, 6 steps): 10 s on 16 vCPUs (AMD EPYC).", "r²SCAN single point with band energies (8 atoms, 288 k-points, bands at 238 k-points): 10 s on 16 vCPUs (AMD EPYC).", "Together these used 43 vCPU-minutes."]}}